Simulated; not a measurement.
{"formula": "V2S3", "space_group": "P2_1/m", "property": "magnetic ground state among collinear orders", "method": {"name": "r²SCAN", "program": "dft", "known_error": "On insulators without a U in our tests, it told rightly whether a magnet has a net moment or is an antiferromagnet in 124 of 135, missed measured ordered moments by 0.4 μB on average, and gave an order to 9 of 22 that really have none. Its competing phases and elements may have used one too. Put on one zero, their energies agreed within 0.13 meV per atom in nine of ten, but about one magnetic run in fifty ended in another state."}, "notes": ["The moments are spins alone, and a site's is that within a sphere whose radius is about 0.4 of its atom's shortest bond.", "A label such as V1 counts that element's sites, in the structure's order."], "caution": "Some of these results are doubtful; see the notes after them.", "values": {"magnetic_order": "antiferromagnetic", "kind_of_order_is_decided_in_this_method": true, "net_moment_μB_per_formula_unit": 0.0, "site_moments_μB": {"V1": [1.61, -1.61], "V2": [1.62, -1.62], "S1": [0.06, -0.06], "S2": [0.08, -0.08]}, "list_of_orders": [{"order": "the ground state's order (spins opposed in none of the V1–V1 pairs at 3.05 Å, all of the V1–V2 pairs at 3.05 Å, none of the V2–V2 pairs at 3.08 Å, all at 3.87 Å, none of the V1–V2 pairs at 4.58 Å and all at 4.63 Å)", "energy_meV_per_magnetic_atom": -32}, {"order": "spins opposed in none of the V1–V1 pairs at 3.05 Å, all of the V1–V2 pairs at 3.05 Å, none of the V2–V2 pairs at 3.08 Å, none at 3.87 Å, all of the V1–V2 pairs at 4.58 Å and all at 4.63 Å", "energy_meV_per_magnetic_atom": -30}, {"order": "spins opposed in none of the V1–V1 pairs at 3.05 Å, none of the V1–V2 pairs at 3.05 Å, all of the V2–V2 pairs at 3.08 Å, none at 3.87 Å, none of the V1–V2 pairs at 4.58 Å and none at 4.63 Å", "energy_meV_per_magnetic_atom": -8.6}, {"order": "parallel spins", "energy_meV_per_magnetic_atom": 0}, {"order": "spins opposed in all of the V1–V1 pairs at 3.05 Å, none of the V1–V2 pairs at 3.05 Å, all of the V2–V2 pairs at 3.08 Å, all at 3.87 Å, all of the V1–V2 pairs at 4.58 Å and none at 4.63 Å", "energy_meV_per_magnetic_atom": 94}]}, "structure": {"cell": {"a": 5.979, "b": 3.475, "c": 8.516, "beta": 102.98}, "sites": [["V", "2e", 0.115, 0.25, 0.1429], ["V", "2e", 0.2905, 0.25, 0.5097], ["S", "2e", 0.5176, 0.25, 0.3217], ["S", "2e", 0.7473, 0.25, -0.0015], ["S", "2e", 0.961, 0.25, 0.6541]], "relaxed_in": "r²SCAN", "starting_structure": "a calculated one, made by putting other elements into a structure from the Materials Project or the Crystallography Open Database and relaxing it with the learned potential PET-OMat"}, "ground_state": {"method": "r²SCAN", "program": "dft", "energy_above_hull_meV_per_atom": 18}, "notes_on_the_results": {"notes": ["By their coarse meshes of k-points, the list's energies can be several meV off.", "Spins are opposed in all of the V1–V2 pairs at 3.06 Å and in none of the V2–V2 pairs at 3.08 Å. The spins form alternating (1 0 −1) layers, 1.2 to 3.0 Å apart.", "This is the lowest state found from 39 collinear starts. The list's distances and energies, per V, are from rougher runs with fewer k-points, on one structure close to the final one. With the two compared states relaxed and with the full k-points, this state lies 26 meV per V below parallel spins. The list leaves out further states, from +32 up.", "Calculated moments can open a gap as narrow as this crystal's in one that is really a metal, as r²SCAN's do in TaSe₂, though a real gap may also be wider."]}}